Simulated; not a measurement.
{"fragment": "Ni(CO)3", "formula": "NiC3O3", "covered_by": "Si*, 6 in the cell, or 5.2 a nm²", "face": "NiSi(111)", "about": "Part of a network of reactions for the thermal atomic layer deposition of NiSi on itself. The slab was cut from the crystal at rev-vdW-DF2's lattice (a = 5.156, b = 3.364, c = 5.600 Å), and is 8.2 Å thick, with its lowest 57% of atoms held and Ni and Si outermost. In rev-vdW-DF2 it had the lowest surface energy, by only 1 to 3%, of 39 endings of 9 low-index faces that aren't polar, each in its smallest cell, at chemical potentials midway between those of the film's equilibria with its two neighbouring solids. In rev-vdW-DF2's tests of this slab with Cl, CO and an adatom, a finer k-mesh than the energies' moved an energy of adsorption by up to 0.01 eV (0.8%), a wider cell (where the site was the same) by 0.009 eV (0.7%), and more held layers by 0.03 eV (2.3%), where the percentages are of those energies' mean size.", "method": "Plane-wave PAW DFT in our DFT code. rev-vdW-DF2 made the structures and vibrations, from starts that learned potentials proposed, and r²SCAN+rVV10, optB88-vdW and RPBE are single points on those structures. optB88-vdW is close kin to rev-vdW-DF2, so their agreement shows little. RPBE has no dispersion, so it binds large fragments too weakly, to the slab and to each other. A star marks what is adsorbed. Energies are electronic, with no zero-point energy unless they say so. PET-MAD ran with D3 dispersion. The slab is Ni42Si48, with its lowest 51 atoms held, in a cell of 1.16 nm² by 25 Å, with a dipole correction. Its k-mesh is 2×2 shifted for structures and 3×3 shifted for energies, which are extrapolated from a Gaussian smearing of 0.2 eV. Each energy had a search for lower electronic states. rev-vdW-DF2's also tested for a magnet, and the other methods have spin only where it found one. In a bond or a structure the slab's atoms are marked (s) and the layer's (l), and z is from the slab's highest atom under the layer alone. Atoms count as bonded within 1.22 times the sum of their covalent radii plus 0.1 Å, and hollows of different stacking aren't told apart. Wavenumbers are with the slab held still, so by the reduced mass the stretch of a bond to one of its atoms is too low, by up to about half where that atom is much the lighter. The layer is held still too, so the stretch of a heavy atom's bond to one of its light atoms can be several times too low. The layer serves as the surface. Its atoms stay near their places in the lowest arrangement found in which all touch the slab, and none of the slab's moves by over about 1.8 Å. Each energy is taken against that layer alone. Whatever the equation names is added to the whole layer. Whether such a layer would form, or last at a process's temperature, isn't tested here.", "the_layer_alone_in_rev-vdW-DF2": {"copies_by_their_bonds": {"Si to 1 Ni and 3 Si": 2, "Si to 2 Ni and 3 Si": 2, "Si to 1 Ni and 1 Si": 1, "Si to 2 Ni and 1 Si": 1}, "contacts_of_bonding_length_between_copies": {"Si–Si": 3}}, "known_errors": ["Against 9 binding energies of H, O and small molecules on Ru, Rh and Ir, derived from measurements, the mean absolute error was 0.33 eV (29% of the mean size) in rev-vdW-DF2, 0.49 (43%) in r²SCAN+rVV10, 0.33 (29%) in optB88-vdW and 0.29 (25%) in RPBE. In rev-vdW-DF2, all of them were too strong. RPBE's error is mostly that of NH₃ and two alkanes, which it binds too weakly or not at all. In rev-vdW-DF2, 7 differences between them of over 0.2 eV (0.61 on average) were 25% off, and 100% had the right sign. So rev-vdW-DF2 missed our pass mark (0.2 eV and 25%, with differences under 50% off and 85% right in sign). Trends between faces are barely tested. No measured case had a halogen, a precursor or a large ligand, or was on Mo or a compound.", "In all 26 whole reactions that were checked against tabulated enthalpies (of metal halides, carbonyls and RuO₄), all four methods put the way from the gaseous precursor to the film too far uphill, by a mean 1.6 to 1.9 eV a molecule (47% to 57% of the mean size). Their spread doesn't show this error, and how it's shared among the steps is unknown.", "That check is of clean faces. Among spectators only two values were checked, water's binding among O on Ru and CO's barrier to burning among O on Rh (with 0.44 of a layer, against the measured 0.5), and the mean absolute error was 0.18 eV (20% of the mean size) in rev-vdW-DF2, 0.33 (37%) in r²SCAN+rVV10, 0.18 (21%) in optB88-vdW and 0.27 (30%) in RPBE. These are too few for a pass.", "A lower arrangement may exist. A fragment that is no step's reactant has seldom had such a start.", "Of 161 random states and tops on covered faces, a search twice as long from another seed found one lower by over 0.1 eV for 29 (18%), by 1.12 eV at most, and only a higher one for 25. It found one for 1 of the 2 that had none.", "In 14 random cases with no spin in the narrower cells, VASP's r²SCAN+rVV10 gave the saddles' heights over their two ends within 0.008 eV of this program's on average (1.0% of their mean size), and 0.04 eV at worst."], "search": "The learned potential PET-MAD relaxed 112 starts, and then 96 changes to the lowest. Another learned potential relaxed the lowest again, with more starts. DFT relaxed 5 of the proposed structures.", "reaction": "Ni(solid) + 3 CH4(g) + 3 H2O(g) → Ni(CO)3* + 9 H2(g)", "its_energy_eV": {"covered": {"rev-vdW-DF2": 4.97, "r²SCAN+rVV10": 5.6, "optB88-vdW": 4.63, "RPBE": 5.81, "range": "1.18 eV, 22% of their mean size (0.97 eV without RPBE)", "signs": "agree"}, "clean": {"rev-vdW-DF2": 4.58, "r²SCAN+rVV10": 5.21, "optB88-vdW": 4.38, "RPBE": 5.65}}, "rise_from_the_clean_face_eV": {"rev-vdW-DF2": 0.39, "r²SCAN+rVV10": 0.39, "optB88-vdW": 0.26, "RPBE": 0.16, "range": "0.23 eV, 77% of their mean size (0.13 eV without RPBE)", "signs": "agree"}, "in_rev-vdW-DF2": {"bonded": "Ni to 2 Si", "bonded_on_the_clean_face": "Ni to 1 Ni and 3 Si; C to 1 Si; C to 1 Ni", "bonds_to_the_slab_Å": {"Ni1–Si(l)": [2.33], "Ni1–Si(s)": [2.48]}, "own_bonds_Å": {"Ni1–C2": 1.82, "C2–O3": 1.15, "Ni1–C4": 1.81, "C4–O5": 1.15, "Ni1–C6": 1.8, "C6–O7": 1.15}, "bader_charge_e": -0.17, "bader_charges_e": {"Ni1": 0.31, "C2": 0.96, "O3": -1.12, "C4": 0.95, "O5": -1.11, "C6": 0.94, "O7": -1.11}, "work_function_eV": {"the_layer_alone": 4.86, "with_it": 4.8}, "wavenumbers_cm-1": "29 44 55 64 78 81 93 100 165 285 337 358 404 434 450 465 471 478 2014 2020 2054", "structure_Å": "Ni1 0.00 0.00 2.34; C2 -0.34 -1.72 2.86; O3 -0.60 -2.76 3.26; C4 -1.14 1.02 3.31; O5 -1.88 1.61 3.95; C6 1.67 0.54 2.74; O7 2.73 0.87 3.06; Si(s) 0.94 -0.33 0.07; Si(l) -1.37 0.36 0.49"}, "doubts": ["Some of these results are doubtful; see the notes after them."], "notes_on_the_results": {"doubts": ["In rev-vdW-DF2 1 of 6 starts of Ni(CO)3* on the clean face didn't stay as they were. The lowest of those became Ni(CO)2* + CO*, 0.22 eV below the given state, which may be short-lived."]}, "run_times": ["a search for a fragment's layers with the learned potential PET-MAD (111 atoms): 1,681 s on 16 vCPUs (AMD EPYC).", "anneals by molecular dynamics, and relaxations with a learned potential, and not DFT (96 atoms): 112 s on one shared H100.", "relaxations with a learned potential, and not DFT, 2 runs (96 to 103 atoms): 1 to 37 s each on one shared H100.", "rev-vdW-DF2 relaxation of a slab in our DFT code, 10 runs (96 to 103 atoms): 50 to 683 s each on 16 vCPUs (AMD EPYC, Intel Xeon).", "rev-vdW-DF2 single point on a slab in our DFT code, with a search for lower electronic states, 3 runs (96 to 103 atoms): 33 to 1,433 s each on 16 vCPUs (AMD EPYC, Intel Xeon).", "a search for a fragment's poses with the learned potential PET-MAD (103 atoms): 1,857 s on 16 vCPUs (Intel Xeon).", "r²SCAN+rVV10 single point on a slab in our DFT code, with a search for lower electronic states, 2 runs (96 to 103 atoms): 110 to 640 s each on 16 vCPUs (AMD EPYC, Intel Xeon).", "optB88-vdW single point on a slab in our DFT code, with a search for lower electronic states, 2 runs (96 to 103 atoms): 56 to 167 s each on 16 vCPUs (AMD EPYC, Intel Xeon).", "RPBE single point on a slab in our DFT code, with a search for lower electronic states, 2 runs (96 to 103 atoms): 38 to 47 s each on 16 vCPUs (AMD EPYC).", "rev-vdW-DF2 force constants of an adsorbate by finite differences in our DFT code, 2 runs (103 atoms): 298 to 446 s each on 16 vCPUs (AMD EPYC)."]}